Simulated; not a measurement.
{"formula": "CaP4O11", "space_group": "Cmce", "property": "point defect", "of": {"defect": "interstitial Li"}, "method": {"name": "r²SCAN supercell at one k-point, searched from several starting structures in PBEsol, corrected for its size, and set against HSE06's band edges", "program": "VASP 6.6.1, with our DFT code for the band edges and the permittivity, and pydefect 0.10.1 for the correction"}, "notes": ["Charges from +1 to −1 were calculated, in a supercell of 128 atoms whose images lie 12.2 Å apart. There, at one mean-value k-point, away from Γ, VASP relaxed seven defect structures with PBEsol, and then, with r²SCAN, the best at each charge that the defect held. A relaxation stops, often at its first step in the second functional, once it is predicted to gain under 4 meV more in the first or 8 meV in the second, and that gain is counted. One that runs out of steps may have up to 50 meV left. The size correction (after Kumagai and Oba) uses a static permittivity of 3.9 to 5.7 by axis.", "Only its likeliest places were calculated, so a lower one may have been missed. Only the nearest neighbours are listed, so longer bonds may be left out.", "The remaining notes are on the crystal's structure and ground state.", "The gap in r²SCAN is typically 20 to 30% too narrow, by our tests."], "caution": "Some of these results are doubtful; see the notes after them.", "structure": {"cell": {"a": 12.715, "b": 12.182, "c": 12.708}, "sites": [["Ca", "8f", 0, 0.2335, 0.0281], ["P", "8d", 0.1792, 0, 0], ["P", "8f", 0, 0.094, 0.2876], ["P", "16g", 0.1736, 0.0619, 0.6622], ["O", "8e", 0.25, 0.3905, 0.25], ["O", "8f", 0, 0.1339, 0.3969], ["O", "8f", 0, 0.1667, 0.1958], ["O", "16g", 0.0979, 0.0096, 0.2697], ["O", "16g", 0.1251, 0.1047, 0.9788], ["O", "16g", 0.1266, 0.1502, 0.601], ["O", "16g", 0.2386, 0.0238, 0.403]], "relaxed_in": "r²SCAN", "starting_structure": "a calculated one from the Materials Project"}, "values": {"stable_charges": null, "transition_levels": null, "formation_energy_with_fermi_level_at_valence_band_top_eV": null, "formation_energy_with_fermi_level_in_mid_gap_eV": null}, "ground_state": {"method": "r²SCAN", "program": "our DFT code", "energy_above_hull_meV_per_atom": 0, "magnetic_order": "none"}, "notes_on_the_results": {"notes": ["The band edges are HSE06's, by our DFT code, 7.4 eV apart. Aligned by the mean electrostatic potential, HSE06's valence-band top lies 0.85 eV below r²SCAN's, and its conduction-band bottom 0.32 eV above r²SCAN's, whose gap is 6.23 eV with the supercell's settings. Unless it is said below, a deep level stays put while those edges move, so its depth changes by that edge's shift.", "The defect's levels aren't settled, since at a charge of −1 the whole cell rearranged. Started from the same rearrangement, the perfect supercell gains nothing that matters in PBEsol, so the rearrangement is the defect's own, and reaches too far for this cell.", "The study goes on without counting those runs of the defect, so none of the numbers below is settled. As the Fermi level rises through the gap, the defect's charge goes from +1 to −1. (+1/−1) lies 5.41 eV above the valence-band top and 1.99 eV below the conduction-band bottom. It takes more than one electron at once (negative U), and there the charge 0 lies 1.03 eV higher. A missing state could only deepen the donor level.", "At a charge of +1, it has 4 O at 2.01 to 2.07 Å. At a charge of −1, it has 4 O at 2.03 to 2.08 Å, and one O atom has moved 1.3 Å off its site.", "Formation energy, not settled: 0.46 eV with the Fermi level in mid-gap (−3.24 eV at the valence-band top and 0.18 eV at the conduction-band bottom), under the conditions of growth that favour the defect most, with a chemical potential, counted from the element at 0 K, of −3.19 eV for Li, in equilibrium with elemental P, solid LiPO₃ from the Materials Project and solid LiCaP₃O₉. Where the energy is below zero, the defect would form until it had moved the Fermi level.", "At a charge of −1 at least one starting structure didn't settle, or rearranged the whole cell, and is left out. At a charge of −1 the defect has more electrons than its kind usually holds. The extra electrons may be trapped on the host's atoms beside it, and no run shows whether they would be lower if trapped far away.", "These further numbers aren't settled. Another state at a charge of −1 isn't counted, since the whole cell rearranged. If it is counted, then by r²SCAN's own states, at +1, 0 and −1, (+1/−1) lies 2.56 eV below the conduction-band bottom."], "on_the_method": {"known_error": "This sort of defect wasn't checked systematically, but donors' levels deeper than 0.1 eV were 0.4 eV from measured ones on average, and anion vacancies' 0.6 eV; formation energies were 0.5 eV off for Schottky and Frenkel pairs, nearly all in halides, and a like calculation of neutral oxygen vacancies was 0.8 eV off."}}, "run_times": {"this_property": ["Our DFT code, r²SCAN single point (64 atoms, 16 k-points): 17 s on 16 vCPUs (Intel Xeon).", "Our DFT code, HSE06 single point with band energies (64 atoms, 8 k-points, bands at 1 k-point): 4.5 min on 32 vCPUs (Intel Xeon).", "Our DFT code, r²SCAN single point with band energies (64 atoms, 32 k-points, bands at 4 k-points): 11 s on 16 vCPUs (AMD EPYC).", "Our DFT code, r²SCAN DFPT Γ-point phonons, permittivity and Born charges with their ground state (64 atoms, 16 k-points, further k-points of its own for the field's response): 9.6 min on 16 vCPUs (Intel Xeon).", "pydefect, finite-size charge corrections, 9 runs: 2 to 3 s each on 4 vCPUs (AMD EPYC), summing to 20 s.", "Its runs, timed or not, include those on the perfect crystal, and any on an element, but not those behind its hull of competing phases."]}}